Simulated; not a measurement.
{"material": "amorphous Hf₅₈Mg₄₂ oxide", "family": "amorphous high-κ oxides", "design": {"base": "Hf", "second": "Mg", "second_percent": 42, "third": null, "third_percent": 0, "fourth": null, "fourth_percent": 0, "nitrogen": 0}, "nominal_atomic_percent": {"Hf": 22.48, "Mg": 16.28, "O": 61.24}, "method": "One cell of this glass, which learned potentials quenched from the melt and DFT then relaxed. One cell's values scatter about the glass's. Springs kept the hot anions from pairing. So fast a quench leaves more disorder than a real glass has, and the composition may really crystallise or unmix. VASP then calculated the cells in r²SCAN+rVV10 at one k-point, without spin. A cell counts as relaxed if no force is over 0.15 eV/Å. A learned potential proposes how the ions follow a strain or a field, and directions in which it slides are pinned. That can leave one cell's modulus a fifth too high. The moduli are Voigt's averages, an upper bound. Neighbours are counted within 1.32 times the cation's usual distance to its three nearest anions, and their means are over the cations. The mean bond length averages each kind of bond's median. The formation energy is from the elements' crystals and molecules, whose runs had their own cutoff and k-meshes, with no correction. The electrons' responses are plain r²SCAN's. The spectrum is of independent electrons on a finer mesh, with the empty bands raised by HSE06's shift. Tauc's line is fitted where α is 30,000 to 200,000 per cm, and no gap is given where it ends well below the cells' lowest transitions. The index is at 633 nm, from ε∞ in a finite field, with that spectrum's dispersion.", "check_against_measurements": {"summary": "Against measurements on dense films and bulk glasses of oxides and oxynitrides, this method's mean error, and its root-mean-square error in a change, were: density 1% low and 5% (45 cases); Young's modulus 18% low and 21% (29 cases); index 1% high and 3% (34 cases); dielectric constant κ 3% low and 37% (76 cases); Tauc gap 13% low and 23% (31 cases, and 1 with no value). Over amorphous materials of all sorts, they were 1% high and 2% for 50 bond lengths, and 1% high and 13% for 53 coordination numbers. No formation energy or thermal conductivity was compared.", "properties": {"density": {"bar": "met", "least_change_taken_as_resolved": "12%"}, "Young's modulus": {"bar": "missed, with an error in a change of 21% (23% among films), against a bar of 11% and 64% for predicting no change", "least_change_taken_as_resolved": "26%"}, "refractive index": {"bar": "missed, with an error in a change of 4.1% among films, against a bar of 3.5% and 19% for predicting no change", "least_change_taken_as_resolved": "7%"}, "dielectric constant κ": {"bar": "missed, with an error in a change of 37% (45% among films), against a bar of 15% and 90% for predicting no change", "least_change_taken_as_resolved": "57%"}, "Tauc gap": {"bar": "missed, with an error in a change of 23%, against a bar of 9% and 39% for predicting no change", "least_change_taken_as_resolved": "26%"}, "mean bond length": {"bar": "missed, with an error in a change of 2.7% among films, against a bar of 2% and 22% for predicting no change", "least_change_taken_as_resolved": "4%"}, "mean coordination number": {"bar": "missed, with an error in a change of 13% (15% among films), against a bar of 10% and 69% for predicting no change", "least_change_taken_as_resolved": "17%"}}}, "atoms_in_the_cell": {"Hf": 22, "Mg": 16, "O": 60}, "density_g_per_cm3": 7.377, "youngs_modulus_gpa": 122.502, "mean_coordination": 5.711, "mean_bond_length_angstrom": 2.064, "formation_energy_ev_per_atom": -3.459, "static_dielectric_constant": 16.832, "refractive_index": 1.945, "tauc_gap_ev": 5.675, "bulk_modulus_gpa": 116.66, "shear_modulus_gpa": 46.228, "electronic_dielectric_constant": 3.686, "hse06_gap_between_levels_at_gamma_ev": 5.303, "failures": [], "structure_from_the_learned_potential": {"cubic_cell_side_angstrom": 10.607, "positions_angstrom": {"Hf": [[7.054, 6.383, 5.16], [1.575, 9.115, 3.706], [8.744, 3.519, 3.188], [0.654, 1.152, 1.583], [3.939, 10.56, 1.836], [5.398, 1.847, 7.564], [8.648, 4.974, 10.29], [2.815, 6.827, 8.959], [3.19, 1.931, 9.835], [6.476, 8.808, 3.149], [6.228, 1.375, 4.478], [9.475, 8.078, 1.817], [8.551, 1.04, 9.153], [4.939, 4.797, 9.903], [3.59, 6.929, 1.691], [3.696, 9.502, 7.631], [3.596, 3.403, 2.212], [2.972, 1.124, 5.345], [0.64, 10.356, 6.805], [1.269, 5.852, 4.087], [6.169, 9.931, 9.775], [10.14, 5.972, 7.261]], "Mg": [[9.388, 8.232, 5.352], [1.458, 4.746, 0.645], [9.563, 8.411, 9.068], [7.226, 6.765, 8.098], [2.303, 4.151, 7.451], [6.805, 5.634, 2.02], [6.696, 9.474, 6.477], [1.594, 8.969, 0.285], [9.392, 0.773, 4.531], [8.261, 3.434, 6.747], [4.259, 4.036, 5.436], [4.123, 7.269, 5.381], [6.338, 2.619, 1.024], [10.552, 3.011, 8.778], [0.317, 3.297, 5.289], [8.31, 0.769, 1.568]], "O": [[5.246, 10.498, 3.391], [5.375, 9.445, 0.944], [4.515, 0.421, 9.022], [10.363, 3.999, 7.036], [10.473, 4.305, 10.309], [2.519, 0.404, 3.312], [6.77, 5.374, 9.437], [2.842, 8.794, 1.874], [7.081, 2.027, 2.839], [0.377, 9.866, 2.182], [9.893, 1.169, 0.122], [0.382, 7.453, 3.014], [2.156, 4.558, 5.4], [2.741, 7.365, 4.016], [1.993, 6.675, 0.323], [10.385, 8.41, 0.138], [6.363, 2.745, 6.05], [2.688, 5.248, 2.488], [5.665, 8.755, 8.185], [8.448, 6.459, 1.118], [10.592, 6.637, 5.46], [7.979, 3.832, 1.231], [2.359, 0.427, 7.574], [4.206, 2.535, 4.048], [8.106, 9.568, 9.488], [5.807, 8.25, 5.017], [8.117, 7.678, 3.808], [3.66, 2.646, 6.697], [3.184, 3.846, 0.146], [2.723, 8.837, 9.273], [10.574, 8.612, 7.44], [1.699, 2.827, 1.928], [4.865, 0.323, 6.175], [6.975, 0.614, 7.876], [7.892, 7.87, 6.573], [5.321, 4.379, 1.438], [1.285, 5.839, 8.173], [10.036, 0.979, 7.804], [3.855, 5.163, 8.292], [4.438, 1.794, 1.192], [8.05, 9.525, 2.025], [5.121, 2.837, 9.307], [5.217, 5.667, 5.384], [1.825, 2.775, 8.798], [8.478, 3.066, 8.819], [2.296, 0.459, 0.403], [1.031, 1.513, 5.449], [10.487, 9.762, 4.899], [2.475, 9.69, 5.556], [8.941, 2.653, 5.042], [7.552, 10.574, 4.906], [9.68, 1.619, 2.764], [5.533, 7.142, 2.473], [3.384, 7.611, 7.121], [8.006, 5.374, 6.645], [10.529, 4.402, 3.57], [9.059, 6.532, 8.887], [7.491, 4.971, 3.748], [4.434, 6.684, 10.465], [7.06, 1.07, 0.057]]}}, "structure_relaxed_by_dft": {"cubic_cell_side_angstrom": 10.59, "positions_angstrom": {"Hf": [[7.047, 6.38, 5.145], [1.571, 9.092, 3.698], [8.73, 3.52, 3.174], [0.652, 1.143, 1.579], [3.924, 10.546, 1.838], [5.399, 1.845, 7.56], [8.627, 4.972, 10.269], [2.812, 6.816, 8.942], [3.193, 1.923, 9.826], [6.466, 8.818, 3.142], [6.212, 1.383, 4.472], [9.457, 8.074, 1.823], [8.535, 1.035, 9.133], [4.925, 4.792, 9.891], [3.583, 6.918, 1.703], [3.702, 9.478, 7.618], [3.593, 3.401, 2.214], [2.97, 1.12, 5.345], [0.644, 10.326, 6.788], [1.271, 5.836, 4.079], [6.16, 9.913, 9.77], [10.114, 5.989, 7.248]], "Mg": [[9.373, 8.218, 5.325], [1.454, 4.726, 0.635], [9.553, 8.399, 9.055], [7.197, 6.78, 8.095], [2.276, 4.147, 7.449], [6.791, 5.63, 2.014], [6.691, 9.468, 6.464], [1.597, 8.942, 0.289], [9.379, 0.775, 4.526], [8.248, 3.44, 6.729], [4.26, 4.027, 5.465], [4.126, 7.259, 5.36], [6.317, 2.62, 1.015], [10.528, 3.003, 8.754], [0.311, 3.29, 5.281], [8.293, 0.782, 1.56]], "O": [[5.223, 10.492, 3.401], [5.372, 9.431, 0.97], [4.511, 0.419, 9.013], [10.346, 4.003, 7.022], [10.452, 4.296, 10.282], [2.502, 0.406, 3.306], [6.758, 5.359, 9.417], [2.839, 8.782, 1.879], [7.063, 2.026, 2.824], [0.372, 9.841, 2.176], [9.878, 1.164, 0.113], [0.386, 7.429, 3.002], [2.151, 4.539, 5.398], [2.748, 7.348, 3.996], [1.997, 6.659, 0.334], [10.373, 8.381, 0.139], [6.355, 2.75, 6.047], [2.697, 5.232, 2.5], [5.664, 8.729, 8.174], [8.425, 6.457, 1.117], [10.578, 6.631, 5.439], [7.963, 3.823, 1.228], [2.361, 0.421, 7.553], [4.207, 2.527, 4.055], [8.095, 9.545, 9.481], [5.803, 8.244, 5.012], [8.112, 7.676, 3.791], [3.654, 2.629, 6.711], [3.182, 3.846, 0.148], [2.725, 8.827, 9.263], [10.567, 8.568, 7.42], [1.701, 2.818, 1.902], [4.859, 0.322, 6.171], [6.957, 0.585, 7.865], [7.891, 7.864, 6.561], [5.309, 4.378, 1.441], [1.274, 5.838, 8.166], [10.019, 0.961, 7.783], [3.84, 5.143, 8.274], [4.426, 1.793, 1.184], [8.034, 9.526, 2.016], [5.123, 2.833, 9.301], [5.213, 5.658, 5.386], [1.816, 2.766, 8.798], [8.45, 3.057, 8.797], [2.295, 0.448, 0.402], [1.025, 1.502, 5.438], [10.471, 9.745, 4.885], [2.467, 9.667, 5.54], [8.918, 2.651, 5.027], [7.536, 10.55, 4.879], [9.666, 1.621, 2.755], [5.524, 7.132, 2.481], [3.387, 7.593, 7.103], [7.994, 5.373, 6.631], [10.519, 4.395, 3.547], [9.032, 6.529, 8.879], [7.486, 4.974, 3.737], [4.425, 6.683, 10.443], [7.038, 1.07, 0.047]]}}, "run_times": ["melt and quench on the learned potential PET-MAD-S 1.6 (with VASP's single points, to correct its pressure), 6 runs (98 to 101 atoms): 3,012 to 11,733 s each on 4 vCPUs (AMD EPYC, Intel Xeon).", "r²SCAN+rVV10 relaxation in VASP, 6 runs (98 to 101 atoms): 212 to 571 s each on 16 vCPUs (AMD EPYC, Intel Xeon).", "r²SCAN response to a field in VASP, 4 runs (98 atoms): 671 to 1,345 s each on 16 vCPUs (AMD EPYC, Intel Xeon).", "r²SCAN+rVV10 force constants in VASP, 4 runs (98 atoms): 523 to 950 s each on 16 vCPUs (AMD EPYC, Intel Xeon).", "r²SCAN+rVV10 elastic constants in VASP, 6 runs (98 to 101 atoms): 807 to 1,344 s each on 16 vCPUs (AMD EPYC, Intel Xeon).", "HSE06 levels in VASP, 4 runs (98 atoms): 149 to 207 s each on 16 vCPUs (AMD EPYC, Intel Xeon).", "r²SCAN optical spectrum in VASP, 4 runs (98 atoms): 466 to 904 s each on 16 vCPUs (AMD EPYC, Intel Xeon)."]}